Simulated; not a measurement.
{"step": "Ta(N(CH3)2)3(NH)* + H* → Ta(N(CH3)2)2(NH)* + HN(CH3)2*", "face": "ε-TaN(10-11)", "about": "Part of a network of reactions for the thermal atomic layer deposition of TaN on itself. The slab was cut from the crystal at rev-vdW-DF2's lattice (a = 5.210, c = 2.913 Å), and is 9.2 Å thick, with its lowest 58% of atoms held and N outermost. In rev-vdW-DF2 it had the lowest surface energy of 12 endings with the film's own formula, of 4 low-index faces that aren't polar, each in its smallest cell. In rev-vdW-DF2's tests of this slab with Cl, CO and an adatom, a finer k-mesh than the energies' moved an energy of adsorption by up to 0.02 eV (0.7%), a wider cell (where the site was the same) by 0.006 eV (0.3%), and more held layers by 0.03 eV (1.1%), where the percentages are of those energies' mean size. Vibrations are taken on a rigid slab, so by the reduced mass the stretch of a bond to one of its N, other than H's, can be a quarter or more too low. The film is taken to be this form of the crystal, though it may grow in another, or be amorphous.", "method": "Plane-wave PAW DFT in our DFT code. rev-vdW-DF2 made the structures and vibrations, from starts that learned potentials proposed, and r²SCAN+rVV10, optB88-vdW and RPBE are single points on those structures. optB88-vdW is close kin to rev-vdW-DF2, so their agreement shows little, and RPBE has no dispersion, so it binds large fragments too weakly. A star marks what is adsorbed. Each fragment is alone in its cell on a clean face, where a film that grows is crowded and rough. Energies are electronic, with no zero-point energy unless they say so. The slab is Ta84N84, with its lowest 98 atoms held, in a cell of 1.96 nm² by 27.5 Å, with a dipole correction. Its k-mesh is 2×2 shifted for structures and 2×2 shifted for energies, which are extrapolated from a Gaussian smearing of 0.2 eV. Each energy had a search for lower electronic states. rev-vdW-DF2's also tested for a magnet, and the other methods have spin only where it found one. Wavenumbers are with the slab held still, so by the reduced mass the stretch of a bond to one of its atoms is too low, by up to about half where that atom is much the lighter. Reactants and products are each at their lowest found, and apart, from runs that aren't among those timed here. Atoms count as bonded within 1.22 times the sum of their covalent radii plus 0.1 Å, and hollows of different stacking aren't told apart.", "search": "The learned potential PET-MAD began 18 scans and 40 guesses with the bonds half made, and refined the lowest, which it also tried at 24 other places. Another learned potential climbed from 32 copies of the lowest tops. DFT tried 2 of the lowest paths, and a lower one may exist. Moves between sites and conformers are taken to be faster than the step. One calculator jumped between all these structures, which is the likely cause of any warning on its trajectory's energy.", "known_errors": ["Against 15 barriers of small molecules on Ru, Rh, Ir and NiAl, derived from measurements (three are those of functionals that match molecular beams, one of them RPBE), the mean absolute error was 0.41 eV (46% of the mean size) in rev-vdW-DF2, 0.50 (55%) in r²SCAN+rVV10, 0.35 (39%) in optB88-vdW and 0.16 (18%) in RPBE. On average rev-vdW-DF2 put the 7 from the gas 0.56 eV (77%) too low, the 5 splittings on the surface 0.29 eV (31%) too low and the 3 recombinations 0.28 eV (22%) too high. In rev-vdW-DF2, 29 differences between them of over 0.2 eV (0.87 on average) were 58% off, and 86% had the right sign. So rev-vdW-DF2 missed our pass mark (0.2 eV and 25%, with differences under 50% off and 85% right in sign). RPBE met it. Trends between faces are barely tested. No measured case had a halogen, a precursor or a large ligand, or was on Mo or a silicide.", "In all 26 whole reactions that were checked against tabulated enthalpies (of metal halides, carbonyls and RuO₄), all four methods put the way from the gaseous precursor to the film too far uphill, by a mean 1.6 to 1.9 eV a molecule (47% to 57% of the mean size). Their spread doesn't show this error, and how it's shared among the steps is unknown.", "A random 162 steps were searched again on PET-MAD alone, about three times as hard and from another seed. In rev-vdW-DF2 its top was over 0.1 eV lower (about 14% of a typical barrier) in 24, and that much higher in 11. Only 10 of the lower ones were converged saddles that lead to the products, and those were at most 0.5 eV lower.", "As a test of the program alone, VASP made r²SCAN+rVV10 single points on the same structures for 1099 steps of smaller fragments without spin. Its barriers differed from our DFT code's by a mean 0.004 eV (0.6% of their mean size), and by at most 0.03."], "outcome": "The top is a saddle that was converged on DFT's forces, with a negative curvature along its mode. DFT relaxations from its two sides gave the structures before and after it. Those could stop at 0.05 eV/Å, so either may be a shelf and no true minimum. It's the highest point of a path of several stages, not all of which DFT followed.", "top_above_the_reactants_eV": {"rev-vdW-DF2": 1.97, "r²SCAN+rVV10": 2.08, "optB88-vdW": 2.05, "RPBE": 2.02, "range": "0.11 eV, 5% of their mean size (0.11 eV without RPBE)"}, "reaction_energy_eV": {"rev-vdW-DF2": -0.02, "r²SCAN+rVV10": -0.01, "optB88-vdW": 0.0, "RPBE": -0.29, "range": "0.29 eV, of values near zero (0.02 eV without RPBE)", "signs": "too near zero to tell"}, "rates": {"about": "By transition-state theory, at kT/h over the highest in free energy of the top and the two sides, with no tunnelling, diffusion or count of equivalent paths. Where two fragments meet, a constant is per site, and is to be multiplied by both coverages. The adsorbate's atoms vibrate harmonically on a rigid slab, with imaginary modes and those under 50 cm⁻¹ raised to that, which understates the entropy of what is loosely bound.", "°C": [200, 300, 400], "forward": {"rev-vdW-DF2_zero_point_change_to_the_top_eV": -0.03, "rev-vdW-DF2_prefactor_over_the_top_at_300_°C_per_s": "5.9e+12", "log10_rate_constant_per_s": {"rev-vdW-DF2": [-8.0, -4.3, -1.7], "r²SCAN+rVV10": [-9.1, -5.2, -2.5], "optB88-vdW": [-8.7, -4.9, -2.3], "RPBE": [-8.5, -4.8, -2.1], "range": [1.1, 0.9, 0.8], "range_without_RPBE": [1.1, 0.9, 0.8]}}, "backward": {"rev-vdW-DF2_zero_point_change_to_the_top_eV": -0.15, "rev-vdW-DF2_prefactor_over_the_top_at_300_°C_per_s": "1.3e+11", "log10_rate_constant_per_s": {"rev-vdW-DF2": [-8.6, -5.2, -2.8], "r²SCAN+rVV10": [-9.6, -6.0, -3.5], "optB88-vdW": [-9.1, -5.6, -3.1], "RPBE": [-12.0, -8.0, -5.2], "range": [3.4, 2.8, 2.4], "range_without_RPBE": [1.0, 0.8, 0.7]}}}, "in_rev-vdW-DF2": {"apart": {"Ta(N(CH3)2)3(NH)*": "Ta to 1 N and 4 Ta; N to 1 Ta; N to 2 Ta", "H*": "H to 2 Ta", "Ta(N(CH3)2)2(NH)*": "Ta to 1 N and 4 Ta; N to 1 Ta; N to 2 Ta", "HN(CH3)2*": "N to 1 Ta"}, "along_the_path": {"before": {"eV_against_the_top_on_the_structures_mesh": -0.7, "parting_Ta1–N15_Å": 2.23, "forming_N15–H31_Å": 2.55, "bonded": "Ta to 1 N and 4 Ta; N to 1 Ta (×2); N to 2 Ta; H to 1 N"}, "top": {"eV_against_the_top_on_the_structures_mesh": 0.0, "parting_Ta1–N15_Å": 2.28, "forming_N15–H31_Å": 1.45, "bonded": "Ta to 1 N and 4 Ta; N to 1 Ta; N to 2 Ta; H to 1 N and 1 Ta"}, "after": {"eV_against_the_top_on_the_structures_mesh": -0.58, "parting_Ta1–N15_Å": 2.39, "forming_N15–H31_Å": 1.04, "bonded": "Ta to 1 N and 4 Ta; N to 1 Ta; N to 2 Ta"}}, "at_the_top": {"bonds_to_the_slab_Å": {"Ta1–N(s)": [2.14], "Ta1–Ta(s)": [2.81, 3.12, 3.28, 3.58], "N6–Ta(s)": [2.22], "N29–Ta(s)": [2.17, 2.25], "H31–N(s)": [1.22], "H31–Ta(s)": [2.26]}, "own_bonds_Å": {"Ta1–N6": 2.24, "C2–N6": 1.48, "N6–C7": 1.49, "Ta1–N15": 2.28, "C11–N15": 1.47, "N15–C16": 1.47, "Ta1–N24": 2.02, "C20–N24": 1.45, "N24–C25": 1.44, "Ta1–N29": 2.13}, "bader_charge_e": -0.23, "bader_charges_e": {"Ta1": 2.01, "C2": 0.31, "N6": -1.17, "C7": 0.28, "C11": 0.31, "N15": -1.11, "C16": 0.3, "C20": 0.33, "N24": -1.11, "C25": 0.35, "N29": -1.43}, "work_function_eV": {"clean": 4.27, "with_it": 3.5}, "d_band_centre_of_the_bonded_atoms_when_clean_eV": 0.9, "largest_move_of_a_slab_atom_Å": 0.24, "wavenumbers_cm-1": "1065i 64 68 93 105 111 114 136 144 147 184 191 193 198 210 219 235 241 257 264 271 282 300 302 324 361 379 427 444 463 486 490 511 524 768 819 881 888 931 1009 1017 1036 1054 1058 1069 1085 1103 1108 1111 1126 1148 1190 1191 1228 1286 1378 1382 1384 1400 1403 1407 1411 1416 1416 1425 1427 1431 1432 1434 1440 1449 1455 1461 1465 2842 2849 2874 2876 2888 2890 2893 2900 2912 2930 2934 2950 2952 2961 2970 3003 3004 3020 3312", "structure_Å": "Ta1 0.00 0.00 1.42; C2 -0.69 -3.05 2.13; H3 -0.82 -2.90 3.22; H4 -0.48 -4.11 1.94; H5 -1.65 -2.81 1.65; N6 0.41 -2.19 1.64; C7 1.60 -2.54 2.46; H8 2.49 -1.98 2.12; H9 1.82 -3.61 2.37; H10 1.43 -2.31 3.53; C11 -2.07 1.89 3.15; H12 -2.82 1.14 2.87; H13 -2.57 2.88 3.19; H14 -1.71 1.66 4.16; N15 -0.98 1.92 2.16; C16 0.00 2.95 2.54; H17 0.80 3.02 1.79; H18 -0.49 3.95 2.60; H19 0.47 2.75 3.52; C20 0.74 0.15 4.24; H21 1.34 -0.58 4.83; H22 0.69 1.08 4.83; H23 -0.28 -0.26 4.17; N24 1.31 0.35 2.92; C25 2.69 0.77 2.98; H26 2.81 1.69 3.59; H27 3.33 -0.01 3.45; H28 3.09 0.97 1.98; N29 -2.03 -0.34 0.88; H30 -2.80 -0.53 1.53; H31 -1.53 2.73 1.10; Ta(s) 0.37 0.53 -1.32; Ta(s) -2.13 -1.86 -0.78; Ta(s) -2.31 1.33 -0.48; Ta(s) 1.14 -2.22 -0.46; N(s) 1.70 -0.27 0.15; N(s) -1.81 3.31 0.06"}}, "notes": ["Whatever has over nine atoms other than H is in a wider cell than the rest. Each energy is taken against its own cell's clean slab."], "run_times": ["a search for a fragment's poses with the learned potential PET-MAD (198 atoms): 2,008 s on 16 vCPUs (Intel Xeon).", "a search for a step's saddles with the learned potential PET-MAD (199 atoms): 5,900 s on 16 vCPUs (Intel Xeon).", "rev-vdW-DF2 search for a saddle and its ends in our DFT code, with the learned potential PET-MAD choosing the steps, 2 runs (199 atoms): 3,266 to 4,079 s each on 16 vCPUs (AMD EPYC).", "rev-vdW-DF2 relaxation of a slab in our DFT code (168 atoms): 202 s on 16 vCPUs (Intel Xeon).", "a run of our DFT code that needed more memory, 2 runs (168 to 199 atoms): 312 to 466 s each on 16 vCPUs (AMD EPYC).", "rev-vdW-DF2 single point on a slab in our DFT code, with a search for lower electronic states, 2 runs (168 to 199 atoms): 890 to 1,824 s each on 32 vCPUs (AMD EPYC, Intel Xeon).", "r²SCAN+rVV10 single point on a slab in our DFT code, with a search for lower electronic states, 2 runs (168 to 199 atoms): 1,000 to 1,826 s each on 16 vCPUs (Intel Xeon).", "optB88-vdW single point on a slab in our DFT code, with a search for lower electronic states, 2 runs (168 to 199 atoms): 348 to 496 s each on 16 vCPUs (Intel Xeon).", "RPBE single point on a slab in our DFT code, with a search for lower electronic states, 2 runs (168 to 199 atoms): 254 to 431 s each on 16 vCPUs (Intel Xeon).", "rev-vdW-DF2 single point on a slab in our DFT code, with a search for lower electronic states (168 atoms): 192 s on 16 vCPUs (AMD EPYC).", "searches for saddles and their ends with a learned potential, and not DFT (199 atoms): 32 s on one shared H100.", "rev-vdW-DF2 force constants of an adsorbate by finite differences in our DFT code, 6 runs (199 atoms): 2,935 to 7,886 s each on 16 vCPUs (AMD EPYC, Intel Xeon)."]}